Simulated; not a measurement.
{"formula": "CuFeSe2", "space_group": "P-42m", "property": "relaxed structure and ground state", "method": {"name": "PBE+U (U = 3.5 eV on Fe)", "program": "dft", "in_general": "The crystal is relaxed with density functional theory in a plane-wave PAW code, using PBE+U, with spin. That is PBE, a GGA functional, with Dudarev's U of 2.4 eV on V, 2.8 eV on Cr, 3.9 eV on Mn, 3.5 eV on Fe, 3.32 eV on Co, 6.2 eV on Ni, 4.38 eV on Mo and 6.2 eV on W. DFT starts from a learned potential's guess (PET-MAD or PET-OMat) where that lies near the starting structure, and from the starting structure too where the guess goes far. A few collinear magnetic orders are tried wherever a moment survives, and the relaxation keeps the starting symmetry unless such an order, or an order of the orbitals, lowers it. All this is at 0 K, for perfectly ordered crystals, without zero-point energy, spin–orbit coupling or long-range dispersion forces. Each U acts on the metal's d orbitals, made orthogonal to its neighbours' orbitals. The values are those that Wang et al. use (2021, Sci. Rep. 11, 15496), but we refitted V's, Cr's and Fe's to measured enthalpies, since theirs act on other orbitals and are too strong on these. With a U the d electrons can settle in several states, so the DFT code searches for the lowest within the cell. Where its orbitals have less symmetry than the crystal, the atoms are free to follow.", "caveats": ["The U was chosen for oxides and halides, and favours moments. In our tests of r²SCAN+U the alloy FeAl, which has no magnetic order, got 2.7 μB on Fe.", "X-rays barely tell Cu from Fe. Here Fe is on two sites in equal numbers, as Mössbauer spectra show. The structure was published in P-42c, but lies within 0.1 Å of one in P-42m with half the cell."]}, "notes": ["The U was chosen for oxides and halides, and favours moments. In our tests of r²SCAN+U the alloy FeAl, which has no magnetic order, got 2.7 μB on Fe."], "caution": "Some of these results are doubtful; see the notes after them.", "values": {"volume_Å3_per_atom": 23.26, "density_g_per_cm3": 4.95, "band_gap_eV": 0.0, "magnetic_order": "ferrimagnetic", "net_spin_moment_μB_per_formula_unit": 0.05, "largest_atomic_spin_moment_μB": 3.35}, "structure": {"cell": {"a": 5.561, "c": 6.017}, "sites": [["Cu", "2e", 0.5, 0, 0], ["Fe", "1a", 0, 0, 0], ["Fe", "1c", 0, 0, 0.5], ["Se", "4n", 0.2482, 0.2482, 0.2406]], "relaxed_in": "PBE+U (U = 3.5 eV on Fe)", "starting_structure": "a guess, made by exchanging Cu and Fe in an entry of the Crystallography Open Database", "before_relaxation": {"space_group": "P-42c", "cell": {"a": 5.53, "c": 11.049}, "sites": [["Fe", "2a", 0, 0, 0.25], ["Fe", "2e", 0, 0, 0], ["Cu", "4m", 0, 0.5, 0.0001], ["Se", "8n", 0.2487, 0.2597, 0.1254]]}}, "notes_on_the_results": {"notes": ["Relaxed CuFeSe₂: space group P-42m, 8 atoms in the primitive cell, 23.26 Å³ per atom, 4.95 g/cm³", "The crystal began in space group P-42c with 16 atoms in the primitive cell, and ended within 0.03 Å of this higher symmetry.", "Neighbours: Cu has 4 Se at 2.44 Å and 2 Fe at 2.78 Å [CuSe₄ tetrahedron]. Fe1 has 4 Se at 2.43 Å, 4 Cu at 2.78 Å and 2 Fe at 3.01 Å [FeSe₄ tetrahedron]. Fe2 has 4 Se at 2.50 Å and 2 Fe at 3.01 Å [FeSe₄ tetrahedron, angles 103 to 113°]. Se has 2 Fe at 2.43 and 2.50 Å and 2 Cu at 2.44 Å. The shortest Cu–Cu distance is 3.93 Å.", "DFT ends in this structure both from the starting structure and from a learned potential's guess.", "Formation energy: not given, since in PBE+U it is measured from an energy of Fe fitted to oxides and halides, which may not hold here. In our tests in r²SCAN+U such fitted energies put FeS₂, MoS₂, VN, WC and NiAl 0.3 to 0.6 eV per atom above their measured enthalpies.", "Energy above competing phases: not given, for the same reason.", "Magnetism: ferrimagnetic, with a net moment of 0.05 μB per formula unit (μ₀M = 0.006 T). Its opposed Fe moments are equal, as in an antiferromagnet, and it counts as ferrimagnetic only because no symmetry relates their sites. Spins are opposed in all of the Fe1–Fe2 pairs at 3.01 Å. The moments within atomic spheres, whose radii are about 0.4 of each atom's shortest bond and so grow with it, are Fe2 −3.35, Fe1 3.35, Cu −0.04, Se 0.03 μB.", "This is the lowest state found from 23 collinear starts. On one structure close to the final one, rougher runs with fewer k-points give the states these energies in meV per Fe, by the share of pairs that are opposed: this order (all of Fe1–Fe2 at 3.01 Å, none of Fe2–Fe2 at 5.56 Å and none of Fe1–Fe1 at 6.02 Å), −158; all of Fe1–Fe2 at 3.01 Å, all of Fe2–Fe2 at 5.56 Å and none of Fe1–Fe1 at 6.02 Å, −122; half of Fe1–Fe2 at 3.01 Å, none of Fe2–Fe2 at 5.56 Å and all of Fe1–Fe1 at 6.02 Å, −102; parallel, 0. With each relaxed and with the full k-points, this state lies 155 meV per Fe below parallel spins. The list leaves out further states, from −32 up.", "Occupations of the d shells' natural orbitals, out of 1 for each spin, with U = 3.5 eV on Fe: Fe2, majority 0.99 × 5 and minority 0.96, 0.16 × 2, 0.10 × 2; Fe1, majority 0.99 × 3, 0.98 × 2 and minority 0.44 × 2, 0.31, 0.21, 0.13.", "These electrons may settle in several states, and this is the lowest that a search found in this cell.", "Band gap (PBE+U): none, so it is a metal. The density of states at the Fermi level, averaged over about 0.1 eV, is 0.34 per eV per atom. Its spin polarisation is 72%, in favour of the majority spin. It isn't a half-metal: the minority spin has a gap of 0.61 eV, but the Fermi level lies 0.19 eV below it."], "on_the_method": {"caveats": ["Formation energy: not given, since in PBE+U it is measured from an energy of Fe fitted to oxides and halides, which may not hold here. In our tests in r²SCAN+U such fitted energies put FeS₂, MoS₂, VN, WC and NiAl 0.3 to 0.6 eV per atom above their measured enthalpies."]}}, "run_times": {"this_calculation": ["The learned potential PET-OMat, first guess at the structure, which DFT may not use (16 atoms): 8 s on 4 vCPUs (Intel Xeon).", "PBE+U single point, 20 runs (spin-polarised): from 8 s (16 atoms, 16 k-points, light settings) to 81 s (16 atoms, 100 k-points) on 4 vCPUs (AMD EPYC), summing to 13 min.", "PBE+U single point, 9 runs (spin-polarised): from 27 s (16 atoms, 100 k-points, light settings) to 2.1 min (32 atoms, 64 k-points, light settings) on 16 vCPUs, summing to 9.9 min.", "PBE+U search for the lowest filling of the orbitals, 3 runs (16 atoms, 8 k-points, spin-polarised, light settings): 10 s to 2.6 min each on 4 vCPUs (AMD EPYC), summing to 4.7 min.", "PBE+U relaxation, 2 runs (16 atoms, spin-polarised): 2.2 min (75 k-points, 4 steps) and 4.7 min (128 k-points, 10 steps) on 16 vCPUs (AMD EPYC).", "PBE+U single point, 10 runs (16 atoms): from 39 s (100 k-points, light settings) to 2.5 min (100 k-points, spin-polarised, light settings) on 4 vCPUs (AMD EPYC), summing to 15 min.", "PBE+U single point, 8 runs (spin-polarised): from 57 s to 3.8 min (both of those: 32 atoms, 64 k-points, light settings) on 16 vCPUs, summing to 17 min.", "PBE+U relaxation, 9 runs (spin-polarised): from 46 s (16 atoms, 100 k-points, 3 steps) to 15 min (32 atoms, 36 k-points, 14 steps) on 16 vCPUs, summing to 29 min.", "PBE+U single point with band energies (8 atoms, 490 k-points, bands at 138 k-points, spin-polarised): 47 s on 16 vCPUs (AMD EPYC).", "PBE+U single point with band energies, 2 runs (8 atoms, 490 k-points, spin-polarised): 24 s (bands at 13 k-points) and 28 s (bands at 15 k-points) on 4 vCPUs (AMD EPYC).", "Together these used 19 vCPU-hours."]}}